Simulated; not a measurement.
{"material": "amorphous SiO₂/largely crystalline HfO₂ with an oxide layer of 75% Sr and 25% Sc", "family": "dipole layers between amorphous silica and largely crystalline hafnia", "design": {"dopant": "Sc", "codopant": "Sr", "share": 75}, "added_cations_1e14_per_cm2": {"Sc": 1.81, "Sr": 5.44}, "method": "Learned potentials made this structure. NEP89 quenched the two films, and PET-MAD relaxed them, and then, with every mass set to 25 u, melted the middle of the stack at 5000 K, held it at 3200 K for 4.5 ps, cooled it to 1400 K in 9 ps and then to 100 K, and relaxed it. r²SCAN at 500 eV (PAW, Γ point, dipole correction) then relaxed it for up to 12 steps, towards 0.12 eV/Å. Atoms tagged 0 stayed where the potentials put them, and those tagged 2 moved as one body. The undoped stacks' and crystalline oxides' values were calculated beforehand in the DFT code, with the same PAW files. A threshold shift is the vacuum step of a blank, which is the same stack with a layer of HfO₂, less this stack's.", "check_against_measurements": "This method missed its check: for six elements, differences between mean shifts were 0.32 V off, where 0.25 was allowed and predicting no change gives 0.44. That supports a large change's direction, and not its size. The other quantities are unchecked. Measured with Sc alone, in other stacks: −0.05 V for a whole film of its oxide, with fixed charge taken out (Adachi et al., ECS Transactions 11(4), 157, 2007). Measured with Sr alone, in other stacks: the most negative of five caps of unknown dose (Kirsch et al., Applied Physics Letters, 2008), whose shifts were 0.25 to 0.6 V in size (Sivasubramani et al., VLSI Symposium 2007).", "limits": "There is no silicon channel, gate metal or fixed charge, and the layer was put at the interface by hand. The potentials have no explicit long-range electrostatics. PET-MAD's energies favour large dipoles more than r²SCAN's do, so it probably exaggerates differences between layers. The slab's free faces can set its gap. The melt's height is fixed by an assumed volume for each oxide, which the added thickness mostly repeats.", "note": "This is one small glass. Its step scatters from glass to glass by 0.6 to 1.2 V, depending on the layer, so only the mean of many is a prediction. A state's shares are as the DFT code divides it among the atoms, and another division would give other shares.", "zero_of_the_shifts": "The blank only adds HfO₂ to HfO₂, which should shift nothing, yet its vacuum step lies 0.26 ± 0.05 V from that of the stack with no layer, for an unknown cause. So the zero of these shifts is unsure by about that much, and those from the blank were mostly more negative than the measured ones.", "threshold_shift_of_all_cells_V": {"mean": -0.955, "standard_error": 0.077, "cells": 127, "mean_from_the_stack_with_no_layer": -0.691}, "r2SCAN": {"vacuum_step_hafnia_less_silica_eV": -1.413, "slab_gap_eV": 4.146, "highest_filled_state_shares": {"O": 0.95, "Si": 0.04, "Hf": 0.0, "Sr": 0.01, "Sc": 0.0}, "lowest_empty_state_shares": {"O": 0.41, "Si": 0.0, "Hf": 0.59, "Sr": 0.01, "Sc": 0.0}, "threshold_shift_V": 0.415, "largest_force_left_eV_per_angstrom": 0.117, "dopants": {"Sc": {"effective_coordination_number": 4.74, "oxygen_bond_angstrom": 2.097, "share_of_its_oxygens_on_Si": 0.8, "share_of_its_oxygens_on_Hf": 0.2}, "Sr": {"effective_coordination_number": 5.1, "oxygen_bond_angstrom": 2.513, "share_of_its_oxygens_on_Si": 0.61, "share_of_its_oxygens_on_Hf": 0.54}}, "Si_O_Si_bridges": 40, "oxygens_on_one_Si": 16, "O_O_bonds": 0}, "structure_from_the_learned_potentials": {"cell_angstrom": [10.5, 10.5, 29.0], "elements": "O O Si Si Si Si O Si O O O Si O O O O O O O O Si Si Si Si O O O O O O O Si O O O O O O Si O Si O O O Si Si Si Si O O Si Si Si O O O Si O O O O O O Si Si Si O O O O O O Hf O O O Hf O Hf O O Hf Hf O Hf O O O O Hf O Hf Hf O O O O O O O O O O O O O O O O Hf O O Hf Hf O Hf O O O O Hf Hf Hf O Hf Hf Hf Hf O O O O O O Hf O O O O Hf Hf O O Hf O O Sr O Sr O Sr Sc Sc Sr O O Sr O O Sr O", "tags": "01000011111001110101001001000010001001101101101111101111101100010011000011211122222122212221112211222121211111121222211212121221121122211211212111111111111111111", "positions_angstrom": [[1.488, 1.186, 6.911], [3.653, 1.475, 9.846], [5.208, 3.607, 6.255], [2.001, 6.512, 8.476], [0.108, 1.765, 7.605], [2.524, 10.424, 6.685], [8.726, 3.295, 11.519], [8.237, 3.109, 15.878], [2.403, 8.33, 12.213], [7.17, 0.498, 12.916], [8.032, 5.847, 11.365], [10.142, 4.735, 7.905], [2.964, 9.984, 8.204], [10.378, 6.781, 12.348], [4.024, 9.441, 10.263], [9.432, 0.022, 10.445], [0.076, 7.246, 5.111], [8.136, 8.187, 12.701], [6.92, 10.474, 6.124], [0.194, 5.852, 17.809], [5.449, 0.636, 6.457], [6.545, 5.991, 6.397], [5.311, 9.386, 14.66], [3.738, 6.014, 6.12], [5.057, 3.62, 7.871], [6.806, 3.995, 9.835], [7.717, 6.801, 5.641], [5.443, 2.107, 5.778], [2.614, 6.814, 5.287], [1.752, 9.341, 5.753], [2.375, 7.207, 9.867], [5.653, 4.68, 8.935], [9.348, 0.839, 7.096], [1.266, 7.563, 7.48], [9.101, 7.949, 10.237], [9.539, 5.99, 7.085], [3.376, 6.123, 7.705], [5.062, 0.488, 14.75], [8.234, 4.378, 10.503], [9.103, 8.836, 6.226], [7.078, 9.479, 12.399], [0.422, 1.593, 9.171], [10.342, 3.314, 7.125], [7.034, 9.498, 10.764], [4.028, 4.446, 11.543], [9.23, 7.217, 6.041], [2.975, 1.833, 11.282], [10.17, 0.504, 15.379], [4.551, 5.058, 10.088], [9.212, 4.56, 9.209], [0.502, 0.423, 10.292], [4.172, 0.146, 9.082], [2.59, 8.636, 10.643], [3.458, 5.686, 12.424], [1.202, 0.937, 15.874], [5.757, 8.839, 13.14], [8.994, 7.163, 11.67], [7.96, 9.428, 8.321], [1.393, 1.218, 11.477], [5.218, 3.756, 12.426], [6.523, 4.466, 5.829], [3.907, 4.44, 5.692], [3.986, 0.092, 5.938], [8.395, 9.367, 9.884], [1.427, 7.761, 5.863], [8.323, 10.082, 6.894], [2.77, 3.435, 11.27], [1.323, 9.565, 10.123], [5.176, 6.732, 5.93], [1.083, 5.178, 8.516], [6.45, 5.825, 8.047], [5.37, 0.556, 8.077], [7.216, 1.852, 19.678], [5.694, 5.549, 20.248], [7.471, 4.263, 22.066], [0.606, 0.633, 18.429], [9.243, 9.953, 18.41], [9.265, 5.834, 20.084], [7.472, 8.044, 23.445], [0.476, 6.797, 21.864], [3.972, 4.269, 22.076], [5.722, 5.38, 22.35], [3.97, 8.047, 23.451], [1.873, 6.592, 15.297], [5.722, 0.136, 22.358], [0.472, 4.268, 22.076], [9.221, 1.498, 23.838], [8.058, 8.37, 18.541], [2.221, 1.503, 23.845], [3.971, 2.799, 23.469], [5.722, 1.5, 23.836], [0.679, 6.719, 19.671], [7.199, 6.89, 19.687], [0.839, 4.614, 13.961], [2.222, 9.195, 23.882], [2.222, 3.948, 23.889], [3.84, 1.319, 12.521], [9.53, 9.864, 16.367], [9.218, 3.943, 23.887], [0.474, 9.522, 22.066], [3.964, 1.55, 21.882], [0.273, 8.557, 18.776], [2.22, 6.753, 23.829], [6.945, 3.128, 14.907], [7.47, 1.545, 21.88], [5.517, 2.83, 19.196], [3.793, 5.968, 17.872], [5.52, 7.956, 19.424], [9.219, 4.5, 15.96], [9.123, 4.529, 18.299], [9.279, 0.481, 20.233], [3.96, 6.798, 21.865], [1.872, 2.115, 17.357], [0.474, 8.045, 23.45], [5.724, 9.191, 23.877], [2.222, 0.141, 22.363], [7.472, 9.518, 22.059], [3.444, 0.904, 17.996], [7.601, 0.625, 18.215], [3.97, 9.522, 22.066], [2.082, 9.558, 18.728], [0.471, 2.798, 23.47], [3.933, 1.73, 19.822], [9.223, 6.748, 23.817], [0.201, 2.058, 19.854], [9.222, 5.379, 22.349], [2.221, 5.385, 22.354], [3.981, 6.669, 19.713], [5.672, 0.493, 20.231], [5.725, 3.945, 23.888], [5.176, 6.115, 15.481], [2.47, 0.202, 20.317], [5.72, 6.751, 23.816], [0.473, 1.55, 21.883], [7.472, 2.796, 23.466], [2.179, 5.506, 20.239], [2.401, 3.708, 16.333], [9.22, 9.188, 23.875], [3.872, 8.638, 14.827], [3.632, 7.11, 16.178], [9.223, 0.135, 22.359], [0.168, 3.137, 17.917], [7.47, 6.792, 21.862], [0.889, 4.893, 15.883], [8.952, 3.115, 19.858], [6.349, 8.841, 15.767], [5.504, 4.342, 17.151], [3.338, 8.68, 17.477], [10.218, 2.583, 12.991], [10.398, 0.155, 13.853], [5.836, 6.114, 13.209], [1.673, 6.384, 13.082], [5.791, 1.887, 13.439], [2.366, 10.256, 13.775], [2.392, 7.972, 19.906], [7.499, 5.783, 18.017], [5.588, 9.812, 17.877], [7.765, 3.14, 17.45], [9.271, 1.913, 15.444], [8.217, 7.507, 16.215], [2.158, 2.689, 19.476]]}, "structure_after_r2SCAN": {"cell_angstrom": [10.5, 10.5, 29.0], "elements": "O O Si Si Si Si O Si O O O Si O O O O O O O O Si Si Si Si O O O O O O O Si O O O O O O Si O Si O O O Si Si Si Si O O Si Si Si O O O Si O O O O O O Si Si Si O O O O O O Hf O O O Hf O Hf O O Hf Hf O Hf O O O O Hf O Hf Hf O O O O O O O O O O O O O O O O Hf O O Hf Hf O Hf O O O O Hf Hf Hf O Hf Hf Hf Hf O O O O O O Hf O O O O Hf Hf O O Hf O O Sr O Sr O Sr Sc Sc Sr O O Sr O O Sr O", "tags": "01000011111001110101001001000010001001101101101111101111101100010011000011211122222122212221112211222121211111121222211212121221121122211211212111111111111111111", "positions_angstrom": [[1.488, 1.186, 6.911], [3.663, 1.508, 9.787], [5.208, 3.607, 6.255], [2.001, 6.512, 8.476], [0.108, 1.765, 7.605], [2.524, 10.424, 6.685], [8.665, 3.401, 11.592], [8.279, 3.249, 15.708], [2.419, 8.377, 12.19], [7.28, 0.599, 12.869], [8.009, 5.935, 11.294], [10.142, 4.735, 7.905], [2.964, 9.984, 8.204], [10.384, 6.82, 12.274], [4.04, 9.454, 10.261], [9.467, 0.067, 10.423], [0.076, 7.246, 5.111], [8.162, 8.255, 12.65], [6.92, 10.474, 6.124], [0.205, 6.043, 17.598], [5.449, 0.636, 6.457], [6.545, 5.991, 6.397], [5.364, 9.558, 14.543], [3.738, 6.014, 6.12], [5.057, 3.62, 7.871], [6.807, 4.001, 9.831], [7.717, 6.801, 5.641], [5.443, 2.107, 5.778], [2.614, 6.814, 5.287], [1.752, 9.341, 5.753], [2.38, 7.221, 9.862], [5.653, 4.68, 8.935], [9.348, 0.839, 7.096], [1.266, 7.563, 7.48], [9.134, 7.999, 10.185], [9.539, 5.99, 7.085], [3.376, 6.123, 7.705], [5.15, 0.657, 14.673], [8.219, 4.431, 10.502], [9.103, 8.836, 6.226], [7.148, 9.593, 12.348], [0.442, 1.631, 9.168], [10.342, 3.314, 7.125], [7.07, 9.576, 10.723], [4.031, 4.506, 11.518], [9.23, 7.217, 6.041], [3.024, 1.889, 11.226], [10.182, 0.642, 15.163], [4.557, 5.106, 10.064], [9.225, 4.558, 9.223], [0.539, 0.452, 10.279], [4.172, 0.146, 9.082], [2.601, 8.656, 10.62], [3.473, 5.764, 12.365], [1.219, 1.092, 15.643], [5.789, 8.992, 13.032], [9.008, 7.222, 11.612], [7.96, 9.428, 8.321], [1.459, 1.255, 11.429], [5.238, 3.846, 12.375], [6.523, 4.466, 5.829], [3.907, 4.44, 5.692], [3.986, 0.092, 5.938], [8.432, 9.42, 9.862], [1.427, 7.761, 5.863], [8.323, 10.082, 6.894], [2.779, 3.488, 11.24], [1.337, 9.584, 10.107], [5.176, 6.732, 5.93], [1.083, 5.178, 8.516], [6.45, 5.825, 8.047], [5.37, 0.556, 8.077], [7.26, 2.021, 19.431], [5.692, 5.723, 20.021], [7.482, 4.442, 21.83], [0.62, 0.805, 18.186], [9.26, 10.103, 18.179], [9.277, 5.998, 19.866], [7.483, 8.223, 23.209], [0.488, 6.976, 21.627], [3.983, 4.448, 21.839], [5.733, 5.558, 22.113], [3.981, 8.226, 23.214], [1.936, 6.706, 15.17], [5.733, 0.314, 22.121], [0.483, 4.447, 21.839], [9.232, 1.677, 23.602], [8.092, 8.519, 18.343], [2.232, 1.682, 23.609], [3.982, 2.978, 23.233], [5.733, 1.679, 23.599], [0.69, 6.904, 19.46], [7.211, 7.037, 19.463], [0.882, 4.733, 13.877], [2.233, 9.374, 23.646], [2.233, 4.126, 23.652], [3.912, 1.381, 12.441], [9.558, 10.001, 16.149], [9.229, 4.122, 23.651], [0.486, 9.701, 21.829], [3.975, 1.728, 21.646], [0.298, 8.73, 18.563], [2.231, 6.931, 23.592], [6.964, 3.254, 14.772], [7.481, 1.724, 21.644], [5.549, 3.001, 18.965], [3.839, 6.087, 17.653], [5.546, 8.123, 19.206], [9.232, 4.648, 15.782], [9.149, 4.7, 18.092], [9.294, 0.649, 19.997], [3.971, 6.977, 21.628], [1.926, 2.247, 17.136], [0.485, 8.224, 23.214], [5.735, 9.37, 23.641], [2.233, 0.32, 22.127], [7.483, 9.697, 21.823], [3.487, 1.054, 17.778], [7.627, 0.778, 17.985], [3.981, 9.701, 21.829], [2.104, 9.713, 18.526], [0.482, 2.977, 23.234], [3.968, 1.91, 19.595], [9.234, 6.927, 23.581], [0.239, 2.216, 19.62], [9.233, 5.558, 22.113], [2.232, 5.564, 22.118], [3.995, 6.852, 19.473], [5.696, 0.676, 19.998], [5.736, 4.124, 23.652], [5.265, 6.294, 15.273], [2.473, 0.385, 20.088], [5.731, 6.93, 23.58], [0.484, 1.729, 21.646], [7.483, 2.975, 23.23], [2.189, 5.685, 19.998], [2.509, 3.825, 16.125], [9.231, 9.367, 23.639], [3.921, 8.829, 14.708], [3.705, 7.254, 15.994], [9.234, 0.314, 22.122], [0.241, 3.349, 17.66], [7.481, 6.97, 21.625], [0.957, 5.008, 15.794], [9.004, 3.28, 19.637], [6.403, 8.993, 15.631], [5.527, 4.455, 16.887], [3.381, 8.792, 17.326], [10.37, 2.75, 12.858], [10.408, 0.283, 13.641], [5.862, 6.303, 12.991], [1.699, 6.476, 13.016], [5.884, 2.015, 13.344], [2.384, 10.37, 13.664], [2.4, 8.15, 19.722], [7.505, 5.923, 17.807], [5.609, 9.989, 17.692], [7.808, 3.271, 17.282], [9.298, 2.052, 15.257], [8.218, 7.586, 16.008], [2.189, 2.849, 19.244]]}, "run_times": ["melt and quench of 2 cells with the learned potential PET-MAD, 64 runs (161 atoms): 1,983 to 5,101 s each on 4 vCPUs (AMD EPYC, Intel Xeon).", "r²SCAN relaxation, 127 runs (161 atoms): 94 to 748 s each on 16 vCPUs (AMD EPYC, Intel Xeon).", "HSE06 single point, 4 runs (161 atoms): 388 to 964 s each on 16 vCPUs (AMD EPYC, Intel Xeon)."]}